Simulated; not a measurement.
{"formula": "RuSe2", "space_group": "Pa-3", "property": "Raman spectrum", "method": {"name": "harmonic modes at Γ, from force constants, Born charges and Raman tensors by perturbation theory in r²SCAN, with Placzek's formula for a powder's areas at 532 nm and 300 K, off resonance", "program": "The DFT code, with our own scripts for the modes, their symmetries and their areas", "known_error": "In our tests on 40 insulators, half of 110 measured Raman lines were met within 1.4%, and nine in ten within 7%; the line of largest area was the one that is measured strongest in 8 of 10 crystals (whose spectra we took from memory), and no efficiency was set against a measured one."}, "notes": ["Strongest means of largest area. Widths aren't calculated, and a narrow line may stand taller.", "Only a few kinds of bond are examined in naming a mode's motion, so it may also stretch others."], "caution": "Some of these results are doubtful; see the notes after them.", "structure": {"cell": {"a": 5.971}, "sites": [["Ru", "4a", 0, 0, 0], ["Se", "8c", 0.3803, 0.3803, 0.3803]], "relaxed_in": "r²SCAN", "starting_structure": "a measured one from the Crystallography Open Database"}, "values": {"lines_allowed_by_symmetry": 5, "strongest_line_cm-1": 224, "strongest_line_percent_of_area": 74, "strongest_line_efficiency_1e-9_per_cm_per_sr": 21000, "total_efficiency_1e-9_per_cm_per_sr": 28000, "lines": [{"frequency_cm-1": 210, "symmetry": "Eg", "area_percent_of_strongest": 25, "kinetic_energy_and_motion": "Se 100%"}, {"frequency_cm-1": 213, "symmetry": "Tg", "area_percent_of_strongest": 1, "kinetic_energy_and_motion": "Se 100%"}, {"frequency_cm-1": 224, "symmetry": "Ag", "area_percent_of_strongest": 100, "kinetic_energy_and_motion": "Se 100%; stretches Se–Se"}, {"frequency_cm-1": 236, "symmetry": "Tg", "area_percent_of_strongest": 7, "kinetic_energy_and_motion": "Se 100%"}, {"frequency_cm-1": 257, "symmetry": "Tg", "area_percent_of_strongest": 2, "kinetic_energy_and_motion": "Se 100%"}], "optical_modes_by_where_symmetry_allows_them": {"Raman": "Ag + Eg + 3Tg", "infrared": "5Tu", "neither Raman nor infrared": "2Au + 2Eu"}, "mean_electronic_permittivity": 16.37}, "ground_state": {"method": "r²SCAN", "program": "dft", "energy_above_hull_meV_per_atom": 0, "magnetic_order": "none"}, "notes_on_the_results": {"notes": ["In the vibration at 224 cm⁻¹, with the largest move of an atom taken as 0.1 Å, the first-order changes of length include +0.20 Å for Se–Se (2.48 Å long) and −0.02 Å for Ru–Se (2.49 Å long).", "With a least direct gap of only 0.81 eV in r²SCAN, the Raman strengths are rough, and in our test a gap of 1.2 eV gave ZnO the wrong strongest line. They grow fast as a gap narrows, so any error in the gap shows in them, and a laser of 2.33 eV that is near the real gap, or above it, gives other strengths, by resonance.", "A separate calculation of its harmonic spectrum, by frozen waves, found no imaginary mode at its own wavevectors.", "The remaining notes are on the crystal's structure and ground state.", "At its size, the gap in r²SCAN is typically 20 to 40% too narrow, by our tests, and can be under half the real one."]}, "run_times": {"this_property": ["r²SCAN DFPT Γ-point phonons, permittivity and Born charges with their ground state (12 atoms, 108 k-points, further k-points of its own for the field's response): 57 s on 16 vCPUs (AMD EPYC).", "r²SCAN DFPT Raman tensors and χ⁽²⁾ with their ground state (12 atoms, 4×4×4 k-mesh, 6×6×6 k-mesh for the density and further k-points of its own for the field's response): 1.7 min on 16 vCPUs (AMD EPYC).", "Together these used 42 vCPU-minutes."]}}